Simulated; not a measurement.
{"title": "Si (adatom) + Ga (top layer) → Si (top layer) + Ga (adatom), on GaP(110), with its path", "sort": "an adatom's exchange into the top layer", "process": "epitaxy on GaP from the vapour, or its doping, pretreatment or contamination", "equation": "Si (adatom) + Ga (top layer) → Si (top layer) + Ga (adatom)", "surface": "GaP(110): unreconstructed, and the face of cleavage rather than the usual one of growth. It is clean. Before the step it holds one adatom, in the lowest place that was found outside the top layer. The displaced atom ends wherever the lowest path that was found leaves it, which needn't be its own lowest place.", "series": [{"series": "an adatom's exchange into the top layer, as the crystal changes (dopant: Si; its sublattice: cation sites; face: (110); cover: none)", "what_changes": "the crystal", "here": "GaP"}, {"series": "an adatom's exchange into the top layer, as the dopant changes (its sublattice: cation sites; crystal: GaP; face: (110); cover: none)", "what_changes": "the dopant", "here": "Si"}], "method": {"slab": "The slab has 5 atomic layers, and was built at the bulk's r²SCAN+rVV10 lattice constants. Its lowest layer is held, as is the underside's ending of H. The top's reconstruction and cover were chosen, and weren't tested against others. For this record DFT relaxed all but the 24 held atoms of the slab's 73 (Ga₃₀SiP₃₀H₁₂), in a periodic cell of 11.53 by 10.87 Å at 90° (1.25 nm²) that is 22.5 Å high.", "dft": "Plane-wave PAW DFT in our DFT code, with a cutoff of 510 eV (around which the plane waves fade out), a 2×2 mesh of k-points shifted from Γ by 0.5 and 0.5 of a step, Gaussian smearing of 0.02 eV and a dipole correction. Structures were converged on r²SCAN+rVV10's own forces, to 0.03 eV/Å unless a doubt says otherwise, by our optimiser, in which a learned potential only chooses the next point. Each energy is then a single point with a search for lower electronic states, magnetic ones included. The values in HSE06-D3(BJ), rev-vdW-DF2 and RPBE are such single points on r²SCAN+rVV10's structures, and not those methods' own minima or saddles. RPBE has no dispersion term, so can put a state that dispersion binds, as it does a large adsorbed molecule, far too high.", "search": "Paths were searched with the potential PET-MAD (PET-MAD-S 1.6, learned from r²SCAN without spin), with D3(BJ) added. It relaxed 28 chains of images to 7 given ends, and found 28 paths, repeats included. 5 of the lowest paths were then tried in DFT. The record gives one that runs downhill from the gas if there is one, and otherwise the lowest, preferring those without side reactions. Each saddle has a negative curvature in DFT, and was followed down on both sides. A lower path, or another reaction altogether, may exist.", "zero_point_terms": "They are harmonic, from the vibrations of 6 atoms at and around the reacting bonds, with all the others held. Each is for r²SCAN+rVV10's own states, and needn't suit a method whose value is between others.", "warnings": "The optimiser's points go through the program's interface for dynamics, which can warn of a trajectory's energy whenever the search jumps to an unrelated structure. A real change of electronic state at a given structure shows against its single point, and is then listed as a doubt."}, "known_errors": ["This sort of step hasn't been checked against measurements. Where 17 of our saddles' energies from the gas were set against experiments, mostly for small molecules on silicon and metals, r²SCAN+rVV10 was off by 0.38 eV on average (70% of their mean size), and too low in 16. On the same structures the error was 0.30 eV (55%) in rev-vdW-DF2, 0.28 eV (51%) in RPBE.", "In 94 random steps of this kind, a second search with two to four times the tries found a path more than 0.1 eV lower, or one with no barrier, in 6, where barriers averaged 1.0 eV. Six slower ones hadn't ended, and neither search can find a mechanism that wasn't among its routes.", "On our structures, mostly of non-metals, VASP's single points repeated 133 of r²SCAN+rVV10's barriers to 0.008 eV on average (1% of their mean size), and 159 reaction energies to 0.012 eV (1%). A finer k-mesh moved such values by under 0.01 eV on average (under 1%), and by 0.17 eV at most.", "Energies are electronic ones, extrapolated to no smearing, with no zero-point, thermal or entropy terms and no spin–orbit coupling. They hold for this slab and coverage, and the slab's size wasn't varied for this case."], "reacting_bonds": {"site_and_mechanism": "the Si adatom takes a top Ga atom's place, and pushes it out onto the surface"}, "outcome": "Two saddles were found on the path.", "values": [{"quantity": "barrier", "definition": "The energy of saddle 2 less that of the surface before the step. It's the path's largest rise from a minimum to a later saddle. In rev-vdW-DF2 and RPBE, another of the path's saddles or minima gives a larger value, which is the one given.", "eV": {"r²SCAN+rVV10": 0.83, "HSE06-D3(BJ)": 0.84, "rev-vdW-DF2": 0.55, "RPBE": 0.47}, "agreement": "The slab's 3 methods with dispersion span 0.29 eV, or 35% of r²SCAN+rVV10's value.", "zero_point_term_to_add_eV": {"r²SCAN+rVV10": -0.02}}, {"quantity": "reverse barrier", "definition": "The energy of saddle 2 less that of the path's end. It's the largest such rise on the way back from the path's end. In rev-vdW-DF2 and RPBE, another of the path's saddles or minima gives a larger value, which is the one given.", "eV": {"r²SCAN+rVV10": 1.63, "HSE06-D3(BJ)": 1.83, "rev-vdW-DF2": 1.64, "RPBE": 1.64}, "agreement": "The slab's 3 methods with dispersion span 0.20 eV, or 12% of r²SCAN+rVV10's value.", "zero_point_term_to_add_eV": {"r²SCAN+rVV10": -0.03}}, {"quantity": "reaction energy", "definition": "The energy of the path's end less that of the surface before the step. It's negative where the step releases energy. The product is the minimum in which this path ends, and may not be the lowest.", "eV": {"r²SCAN+rVV10": -0.8, "HSE06-D3(BJ)": -0.99, "rev-vdW-DF2": -1.09, "RPBE": -1.17}, "agreement": "The slab's 3 methods with dispersion agree on the sign, and span 0.29 eV, or 36% of r²SCAN+rVV10's value. RPBE, without dispersion, has the same sign as r²SCAN+rVV10.", "zero_point_term_to_add_eV": {"r²SCAN+rVV10": 0.01}}, {"quantity": "reaction energy to the lowest product found", "definition": "The same equation's energy, to the lowest product found, which DFT relaxed from a like state that this or another case had reached on the same face. This case's series take this value. In it Ga4 is bonded to Si73, Ga5 and P8; Si73 is bonded to P2, P16, P1 and Ga4. It's the lower of the two in r²SCAN+rVV10, but in RPBE the product of the plain reaction energy lies lower.", "eV": {"r²SCAN+rVV10": -0.96, "HSE06-D3(BJ)": -0.99, "rev-vdW-DF2": -1.1, "RPBE": -1.12}, "agreement": "The slab's 3 methods with dispersion agree on the sign, and span 0.14 eV, or 15% of r²SCAN+rVV10's value. RPBE, without dispersion, has the same sign as r²SCAN+rVV10."}], "rate_constants": {"about": "log₁₀ of rates in s⁻¹ over one saddle at one site, by harmonic transition-state theory. Each takes its method's energies, and r²SCAN+rVV10's quantum vibrations of the atoms that the zero-point terms cover, with those under 50 cm⁻¹ raised to that. The spread is that of the methods with dispersion. It isn't the whole error, since tunnelling, other paths, anharmonic motion and the other atoms' entropy are left out. None is given where a barrier is too low for the theory, or from a molecule that the method binds by under 3kT. They haven't been checked against measurements, and aren't rates of growth or etching.", "tables": [{"of": "From the surface before the step over saddle 2. In rev-vdW-DF2 another saddle or minimum gives a larger rise, so there the step is probably slower.", "rates": [{"celsius": 400, "log10_per_second": {"r²SCAN+rVV10": 6.8, "HSE06-D3(BJ)": 6.6, "rev-vdW-DF2": 9.2, "RPBE": 9.5}, "spread_in_decades": 2.6}, {"celsius": 550, "log10_per_second": {"r²SCAN+rVV10": 7.9, "HSE06-D3(BJ)": 7.8, "rev-vdW-DF2": 9.9, "RPBE": 10.1}, "spread_in_decades": 2.1}, {"celsius": 700, "log10_per_second": {"r²SCAN+rVV10": 8.7, "HSE06-D3(BJ)": 8.6, "rev-vdW-DF2": 10.3, "RPBE": 10.6}, "spread_in_decades": 1.7}]}, {"of": "Backwards from the path's end over saddle 2. In rev-vdW-DF2 another saddle or minimum gives a larger rise, so there the step is probably slower.", "rates": [{"celsius": 400, "log10_per_second": {"r²SCAN+rVV10": 0.8, "HSE06-D3(BJ)": -0.7, "rev-vdW-DF2": 1.1, "RPBE": 0.8}, "spread_in_decades": 1.8}, {"celsius": 550, "log10_per_second": {"r²SCAN+rVV10": 3.0, "HSE06-D3(BJ)": 1.8, "rev-vdW-DF2": 3.2, "RPBE": 3.0}, "spread_in_decades": 1.4}, {"celsius": 700, "log10_per_second": {"r²SCAN+rVV10": 4.6, "HSE06-D3(BJ)": 3.5, "rev-vdW-DF2": 4.7, "RPBE": 4.5}, "spread_in_decades": 1.2}]}]}, "notes": ["HSE06-D3(BJ)'s values are less sure, since the program warned of the path's end (dispersion reference change)."], "states": {"about": "All of these are r²SCAN+rVV10's, unless a key names another method. An atom's number is its place in the cell, and a bonded neighbour is any atom within about 1.3 times the sum of the covalent radii, which at a saddle can be a mere contact. Energies count from the surface before the step, with any arriving gas far away. An imaginary wavenumber is from DFT's curvature along a direction that the optimiser's model gave, so its size is a lower limit. A slab's gap and edges are those of the whole thin slab at its k-points, surface states and underside included, so they aren't the material's own. Those points omit Γ, so they can overstate even the slab's gap, and serve only to compare states. The dipole is the whole cell's, and is positive where its positive end is on top.", "in_order": [{"state": "the surface before the step", "is": "a minimum", "energy_eV": 0.0, "bonded_neighbours_Å": {"Ga5": "P3 2.32, P17 2.34, P2 2.42, Si73 2.47", "Si73": "P2 2.29, Ga5 2.47, Ga4 2.47"}, "bader_charges_e": {"Ga5": 0.73, "Si73": 0.35}, "gap_eV": {"r²SCAN+rVV10": 1.24, "HSE06-D3(BJ)": 1.71}, "band_edges_from_the_vacuum_eV": {"r²SCAN+rVV10": {"highest_filled": -5.47, "lowest_empty": -4.23}, "HSE06-D3(BJ)": {"highest_filled": -5.65, "lowest_empty": -3.94}}, "dipole_e_Å": -0.16}, {"state": "the path's start", "is": "a minimum", "energy_eV": 0.0}, {"state": "saddle 1", "is": "a saddle", "energy_eV": 0.69, "imaginary_wavenumber_per_cm": 92, "bonded_neighbours_Å": {"Ga5": "P17 2.28, P3 2.38, Si73 2.31", "Si73": "P2 2.30, Ga5 2.31"}, "bader_charges_e": {"Ga5": 0.46, "Si73": 0.61}, "gap_eV": {"r²SCAN+rVV10": 1.11, "HSE06-D3(BJ)": 1.58}, "dipole_e_Å": -0.25, "other_bonds_since_the_reactants": "P2–Ga5 and Ga4–Si73 parted"}, {"state": "intermediate 1", "is": "a minimum", "energy_eV": 0.42, "other_bonds_since_the_reactants": "P3–Si73 formed, and Ga4–Si73 parted"}, {"state": "saddle 2", "is": "a saddle", "energy_eV": 0.83, "imaginary_wavenumber_per_cm": 66, "bonded_neighbours_Å": {"Ga5": "P17 2.55, P9 2.84, P8 2.85, Si73 2.58", "Si73": "P2 2.27, P3 2.27, Ga5 2.58"}, "bader_charges_e": {"Ga5": 0.54, "Si73": 0.95}, "gap_eV": {"r²SCAN+rVV10": 0.82, "HSE06-D3(BJ)": 1.13}, "dipole_e_Å": -0.17, "other_bonds_since_the_reactants": "P3–Si73, Ga5–P8 and Ga5–P9 formed, and P2–Ga5, P3–Ga5 and Ga4–Si73 parted"}, {"state": "the path's end", "is": "a minimum", "energy_eV": -0.8, "bonded_neighbours_Å": {"Ga5": "Si73 2.74", "Si73": "P17 2.28, P2 2.32, P3 2.32, Ga5 2.74"}, "bader_charges_e": {"Ga5": 0.4, "Si73": 1.15}, "gap_eV": {"r²SCAN+rVV10": 1.2, "HSE06-D3(BJ)": 1.58}, "dipole_e_Å": -0.17, "other_bonds_since_the_reactants": "P3–Si73 and P17–Si73 formed, and P2–Ga5, P3–Ga5, Ga4–Si73 and Ga5–P17 parted"}]}, "structures": {"about": "Positions in Å of the reacting groups and the atoms that hold them, with the vacuum along +z. The slab is periodic in its plane, so two bonded atoms may be printed a cell apart. The minima and saddles are r²SCAN+rVV10's.", "the path's start": "P2 3.84 1.14 14.95; P3 7.68 1.16 15.22; Ga4 1.85 2.50 14.80; Ga5 5.84 2.51 14.80; P8 3.84 6.52 15.13; P9 7.70 6.55 15.16; P17 5.78 4.01 13.01; Si73 3.85 3.12 16.12", "saddle 1": "P2 3.60 0.81 15.33; P3 7.62 1.15 15.14; Ga4 1.85 2.21 14.63; Ga5 5.95 2.81 14.82; P8 3.84 6.58 15.17; P9 7.69 6.56 15.14; P17 5.77 4.07 12.93; Si73 5.00 1.95 16.74", "saddle 2": "P2 3.87 1.06 15.17; P3 7.66 1.06 15.17; Ga4 1.95 2.26 14.63; Ga5 5.77 4.47 15.59; P8 3.89 6.56 15.09; P9 7.64 6.56 15.09; P17 5.77 4.01 13.08; Si73 5.77 1.94 16.06", "the path's end": "P2 3.98 1.31 15.12; P3 7.56 1.32 15.12; Ga4 1.95 2.30 14.59; Ga5 5.77 4.88 16.75; P8 3.90 6.53 15.11; P9 7.64 6.53 15.11; P17 5.77 3.94 12.99; Si73 5.77 2.79 14.96"}, "run_times": ["relaxations with the learned potential PET-MAD and D3(BJ), 5 runs (73 atoms): 49 to 87 s each on 8 vCPUs (AMD EPYC, Intel Xeon).", "r²SCAN+rVV10 relaxation in our DFT code, with the learned potential PET-MAD choosing the steps, 7 runs (73 atoms): 55 to 95 s each on 16 vCPUs (AMD EPYC, AMD EPYC 9755, Intel Xeon).", "r²SCAN+rVV10 single point in our DFT code, with a search for lower electronic states, 12 runs (73 atoms): 91 to 250 s each on 16 vCPUs (AMD EPYC, AMD EPYC 9755, Intel Xeon).", "search for the step's paths with the learned potential PET-MAD and D3(BJ) (73 atoms): 2,775 s on 16 vCPUs (AMD EPYC).", "r²SCAN+rVV10 search for saddles and their ends in our DFT code, with the learned potential PET-MAD choosing the steps (73 atoms): 1,458 s on 16 vCPUs (Intel Xeon).", "rev-vdW-DF2 single point in our DFT code, with a search for lower electronic states, 2 runs (73 atoms): 64 to 123 s each on 16 vCPUs (AMD EPYC, AMD EPYC 9755).", "RPBE single point in our DFT code, with a search for lower electronic states, 2 runs (73 atoms): 37 to 94 s each on 16 vCPUs (AMD EPYC, AMD EPYC 9755).", "HSE06-D3(BJ) single point in our DFT code, with a search for lower electronic states (73 atoms): 724 s on 16 vCPUs (AMD EPYC 9755).", "ωB97M-V single point in our DFT code, with a search for lower electronic states (73 atoms): 2,569 s on 16 vCPUs (AMD EPYC 9755).", "HSE06-D3(BJ) single point in our DFT code, with a search for lower electronic states (73 atoms): 16 s on one H200.", "rev-vdW-DF2 single points on 3 structures in our DFT code, with a search for lower electronic states (73 atoms): 264 s on 16 vCPUs (AMD EPYC).", "RPBE single points on 3 structures in our DFT code, with a search for lower electronic states (73 atoms): 205 s on 16 vCPUs (AMD EPYC).", "HSE06-D3(BJ) single points on 3 structures in our DFT code, with a search for lower electronic states (73 atoms): 46 s on one H200.", "r²SCAN+rVV10 force constants by finite differences in our DFT code, 4 runs (73 atoms): 255 to 367 s each on 16 vCPUs (AMD EPYC)."]}